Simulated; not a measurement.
{"formula": "Pt4Cu3Ga", "space_group": "P4/mmm", "property": "relaxed structure and formation energy", "method": {"name": "r²SCAN", "program": "our DFT code", "known_error": "On alloys and other crystals with few anions or none in our tests, it missed measured formation enthalpies by 0.05 eV per atom and volumes by 1.5% on average. Its competing phases and elements may have used any of our builds. Put on one zero, their energies agreed within 0.13 meV per atom in nine of ten, but about one magnetic run in fifty ended in another state."}, "notes": ["A learned potential took the relaxation's first steps, and DFT finished it. No distortion of lower symmetry was looked for, except any that an order of spins or orbitals brings, so the crystal may be unstable against one.", "The values with spin–orbit coupling rest on a further run, with no atom moved. All the others leave it out. In our tests on six compounds, our DFT code and VASP differed by 0.01 eV per atom on average in the coupling's effect on the formation energy.", "The hull is built from a list of measured and predicted phases of these elements, in the same method. Most of those were relaxed by a learned potential and then loosely by DFT, which in a few left the potential's cell as it was.", "In our tests the cohesive energies of 22 transition metals missed by 0.4 eV per atom on average, and a compound carries its elements' errors in proportion.", "The states at the Fermi level are averaged over about 0.1 eV.", "A label such as Cu1 counts that element's sites, in the structure's order.", "The formation energy is relative to fcc Pt, fcc Cu and α-Ga."], "structure": {"cell": {"a": 4.259, "c": 5.999}, "sites": [["Pt", "4i", 0, 0.5, 0.2507], ["Cu", "1a", 0, 0, 0], ["Cu", "1b", 0, 0, 0.5], ["Cu", "1c", 0.5, 0.5, 0], ["Ga", "1d", 0.5, 0.5, 0.5]], "relaxed_in": "r²SCAN", "before_relaxation": {"source": "a calculated one from the Alexandria database", "space_group": "P4/mmm", "cell": {"a": 4.316, "c": 6.037}, "sites": [["Pt", "4i", 0, 0.5, 0.2505], ["Cu", "1a", 0, 0, 0], ["Cu", "1b", 0, 0, 0.5], ["Cu", "1c", 0.5, 0.5, 0], ["Ga", "1d", 0.5, 0.5, 0.5]]}}, "values": {"formation_energy_eV_per_atom": -0.347, "energy_above_hull_meV_per_atom": 13, "cohesive_energy_eV_per_atom": 5.0, "band_gap_eV": 0.0, "states_at_fermi_level_per_eV_per_atom": 0.18, "unenhanced_sommerfeld_coefficient_mJ_per_K2_per_mol_of_atoms": 0.43, "density_g_per_cm3": 15.88, "volume_Å3_per_atom": 13.6, "magnetic_order": "none", "formation_energy_with_spin_orbit_eV_per_atom": -0.322, "band_gap_with_spin_orbit_eV": 0.0, "states_at_fermi_level_with_spin_orbit_per_eV_per_atom": 0.2, "dimensions_of_bonding": 3, "is_polar": false, "nearest_neighbours_Å": {"Pt–Cu": 2.6, "Pt–Ga": 2.6}, "neighbours": {"Pt": "6 Cu (2 at 2.60 and 4 at 2.61 Å), 2 Ga at 2.60 Å and 6 Pt (1 at 2.99 and 5 at 3.01 Å)", "Cu1": "8 Pt at 2.61 Å and 6 Cu (2 at 3.00 and 4 at 3.01 Å)", "Cu2": "8 Pt at 2.60 Å, 2 Cu at 3.00 Å and 4 Ga at 3.01 Å", "Cu3": "8 Pt at 2.61 Å, 2 Ga at 3.00 Å and 4 Cu at 3.01 Å", "Ga": "8 Pt at 2.60 Å and 6 Cu (2 at 3.00 and 4 at 3.01 Å)"}, "lowest_mixture_of_other_formulas": [{"formula": "Pt3Cu2Ga", "space_group": "C2/m", "share_of_atoms": 0.75, "formation_energy_eV_per_atom": -0.419, "structure_is_from": "our own calculations"}, {"formula": "PtCu", "space_group": "R-3m", "share_of_atoms": 0.25, "formation_energy_eV_per_atom": -0.184, "structure_is_from": "the Materials Project"}], "energy_above_that_mixture_meV_per_atom": 13}, "notes_on_the_results": {"notes": ["Another structure of this formula, one built by analogy with a form of Pt₄Cu₃Al, in space group I4/mmm, lies 13 meV per atom below the crystal. That structure has a formation energy of −0.360 eV per atom and 13.7 Å³ per atom, and is listed with 8 atoms in its primitive cell. On its own mesh of k-points, that structure's gap is zero in r²SCAN.", "The relaxed crystal is itself among the listed phases, one from Alexandria.", "No lower state came from starting with parallel spins."]}, "run_times": {"relaxation_and_ground_state": ["The learned potential PET-MAD, first guess at the structure, which DFT may not use (8 atoms): 10 s on 4 vCPUs (Intel Xeon).", "Our DFT code, r²SCAN single point, 5 runs (8 atoms): from 9 s (256 k-points, light settings) to 20 s (768 k-points) on 4 vCPUs (AMD EPYC), summing to 69 s.", "Our DFT code, r²SCAN relaxation (8 atoms, 360 k-points, 5 steps): 19 s on 4 vCPUs (AMD EPYC).", "Our DFT code, r²SCAN single point with band energies (8 atoms, 392 k-points, bands at 207 k-points): 20 s on 4 vCPUs (AMD EPYC).", "Our DFT code, r²SCAN single point with density of states (8 atoms, 245 k-points, 1,960-point k-mesh for the density of states): 19 s on 4 vCPUs (AMD EPYC).", "Our DFT code, r²SCAN+SOC single point with density of states (8 atoms, 245 k-points, 1,960-point k-mesh for the density of states): 24 s on 16 vCPUs (AMD EPYC).", "Together these used 16 vCPU-minutes."]}}